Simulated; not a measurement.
{"formula": "RbLuO2", "space_group": "P6_3/mmc", "property": "relaxed structure and formation energy", "method": {"name": "r²SCAN", "program": "dft", "known_error": "On oxides and halides in our tests, it missed measured formation enthalpies by 0.07 eV per atom and volumes by 1% on average. Its competing phases and elements may have used any of our builds. Put on one zero, their energies agreed within 0.13 meV per atom in nine of ten, but about one magnetic run in fifty ended in another state."}, "notes": ["A learned potential took the relaxation's first steps, and DFT finished it. No distortion of lower symmetry was looked for, except any that an order of spins or orbitals brings, so the crystal may be unstable against one.", "The hull is built from a list of measured and predicted phases of these elements, in the same method. Most of those were relaxed by a learned potential and then loosely by DFT, which in a few left the potential's cell as it was.", "The formation energy is relative to bcc Rb, hcp Lu (ferromagnetic in r²SCAN, unlike the real metal; the moments lower that metal by about 25 meV per Lu atom) and O₂ molecules.", "The gap in r²SCAN is typically 20 to 30% too narrow, by our tests."], "structure": {"cell": {"a": 3.399, "c": 12.961}, "sites": [["Rb", "2c", "1/3", "2/3", 0.25], ["Lu", "2a", 0, 0, 0], ["O", "4f", "1/3", "2/3", 0.5871]], "relaxed_in": "r²SCAN", "before_relaxation": {"source": "a calculated one from the Alexandria database", "space_group": "P6_3/mmc", "cell": {"a": 3.415, "c": 13.043}, "sites": [["Rb", "2c", "1/3", "2/3", 0.25], ["Lu", "2a", 0, 0, 0], ["O", "4f", "1/3", "2/3", 0.586]]}}, "values": {"formation_energy_eV_per_atom": -2.948, "energy_above_hull_meV_per_atom": 0, "cohesive_energy_eV_per_atom": 5.64, "band_gap_eV": 4.03, "gap_is_direct": false, "least_direct_gap_eV": 4.09, "density_g_per_cm3": 7.49, "volume_Å3_per_atom": 16.21, "magnetic_order": "none", "dimensions_of_bonding": 3, "is_polar": false, "nearest_neighbours_Å": {"Lu–O": 2.26, "Rb–O": 2.88}, "neighbours": {"Rb": "6 O at 2.88 Å [distorted RbO₆ trigonal prism]", "Lu": "6 O at 2.26 Å [LuO₆ octahedron, angles 83 to 97°]", "O": "3 Lu at 2.26 Å and 3 Rb at 2.88 Å"}, "shortest_distances_of_other_pairs_Å": {"Rb–Rb": 3.4, "Lu–Lu": 3.4, "Rb–Lu": 3.79}, "lowest_mixture_of_other_formulas": [{"formula": "Lu2O3", "space_group": "Ia-3", "share_of_atoms": 0.5, "formation_energy_eV_per_atom": -3.86, "structure_is_from": "the Materials Project"}, {"formula": "Rb5LuO4", "space_group": "Pbca", "share_of_atoms": 0.5, "formation_energy_eV_per_atom": -1.836, "structure_is_by_analogy": true}], "energy_above_that_mixture_meV_per_atom": -101}, "measured": ["Measured on RbLuO2 (R-3m): density 7.6 g/cm³.", "Measured on RbLuO2 (R-3m): volume 15.98 Å³/atom (diffraction)."], "notes_on_the_results": {"notes": ["Through its 6 O, Lu shares edges with 6 Lu. That count leaves out Rb.", "Another structure of this formula, a measured one (COD 1528053) in space group R-3m, lies 2 meV per atom above the crystal, which counts as a tie, and has nearly the same volume.", "The relaxed crystal is itself among the listed phases, one built by analogy with a form of RbScO₂.", "No moments survive from a start with parallel spins.", "The band gap is indirect, from Γ to M. The least direct gap lies at Γ."]}, "run_times": {"relaxation_and_ground_state": ["The learned potential PET-MAD, first guess at the structure, which DFT may not use (8 atoms): 10 s on 4 vCPUs (AMD EPYC).", "r²SCAN single point, 2 runs (8 atoms): 8 s (98 k-points, spin-polarised) and 10 s (363 k-points) on 4 vCPUs (Intel Xeon).", "r²SCAN relaxation (8 atoms, 98 k-points, 6 steps): 13 s on 4 vCPUs (Intel Xeon).", "r²SCAN single point with band energies, 2 runs (8 atoms, 98 k-points): 7 s (bands at 8 k-points) and 11 s (bands at 58 k-points) on 4 vCPUs (Intel Xeon).", "Together these used 3.9 vCPU-minutes."]}}